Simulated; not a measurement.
{"fragment": "Hf(NH3)Cl3", "formula": "HfH3NCl3", "face": "HfN(100)", "about": "Part of a network of reactions for the thermal atomic layer deposition of HfN on itself. The slab was cut from the crystal at rev-vdW-DF2's lattice (a = 4.529 Å), and is 6.9 Å thick, with its lowest 50% of atoms held and Hf and N outermost. In rev-vdW-DF2 it had the lowest surface energy of 6 endings with the film's own formula, of 6 low-index faces that aren't polar, each in its smallest cell. In rev-vdW-DF2's tests of this slab with Cl, CO and an adatom, a finer k-mesh than the energies' moved an energy of adsorption by up to 0.02 eV (1.1%), a wider cell (where the site was the same) by 0.01 eV (0.6%), and more held layers by 0.07 eV (3.0%), where the percentages are of those energies' mean size. Its low work function can bring the program's warning of density in the vacuum, but 7.5 Å more vacuum moved the energies of NH₃, NH₂ and Br by at most 0.001 eV (0.1% of their binding). Vibrations are taken on a rigid slab, so by the reduced mass the stretch of a bond to one of its N, other than H's, can be a quarter or more too low.", "method": "Plane-wave PAW DFT. rev-vdW-DF2 made the structures and vibrations, from starts that learned potentials proposed, and r²SCAN+rVV10, optB88-vdW and RPBE are single points on those structures. optB88-vdW is close kin to rev-vdW-DF2, so their agreement shows little, and RPBE has no dispersion, so it binds large fragments too weakly. A star marks what is adsorbed. Each fragment is alone in its cell on a clean face, where a film that grows is crowded and rough. Energies are electronic, with no zero-point energy unless they say so. The slab is Hf40N40, with its lowest 40 atoms held, in a cell of 1.03 nm² by 25 Å, with a dipole correction. Its k-mesh is 2×2 shifted for structures and 3×3 for energies, which are extrapolated from a Gaussian smearing of 0.2 eV. Each energy had a search for lower electronic states. rev-vdW-DF2's also tested for a magnet, and the other methods have spin only where it found one. Free molecules and solids were relaxed in rev-vdW-DF2 too, in cells and meshes of their own, and each method has one cutoff for them and the slab. Atoms count as bonded within 1.22 times the sum of their covalent radii plus 0.1 Å, and hollows of different stacking aren't told apart. Wavenumbers are with the slab held still, so by the reduced mass the stretch of a bond to one of its atoms is too low, by up to about half where that atom is much the lighter.", "search": "The learned potential PET-MAD relaxed 112 starts, which were made by docking it at random sites. It then tried 96 changes to the lowest. Another learned potential relaxed 144 more starts. DFT relaxed 4 of the proposed structures.", "known_errors": ["Against 9 binding energies of H, O and small molecules on Ru, Rh and Ir, derived from measurements, the mean absolute error was 0.33 eV (29% of the mean size) in rev-vdW-DF2, 0.49 (43%) in r²SCAN+rVV10, 0.33 (29%) in optB88-vdW and 0.29 (25%) in RPBE. In rev-vdW-DF2, all of them were too strong. RPBE's error is mostly that of NH₃ and two alkanes, which it binds too weakly or not at all. In rev-vdW-DF2, 7 differences between them of over 0.2 eV (0.61 on average) were 25% off, and 100% had the right sign. So rev-vdW-DF2 missed our pass mark (0.2 eV and 25%, with differences under 50% off and 85% right in sign). Trends between faces are barely tested. No measured case had a halogen, a precursor or a large ligand, or was on Mo or a compound.", "In all 26 whole reactions that were checked against tabulated enthalpies (of metal halides, carbonyls and RuO₄), all four methods put the way from the gaseous precursor to the film too far uphill, by a mean 1.6 to 1.9 eV a molecule (47% to 57% of the mean size). Their spread doesn't show this error, and how it's shared among the steps is unknown.", "A random 75 early fragments were searched again, about three times as hard and from another seed. In rev-vdW-DF2 that found a state over 0.1 eV lower (3% of a mean formation energy) in 6 of them, by at most 0.8 eV. The larger ones among them had had about 50 to 65 starts on PET-MAD, where later ones have 112."], "formation_energy_eV": {"reaction": "Hf(solid) + 3 HCl(g) + NH3(g) → Hf(NH3)Cl3* + 1.5 H2(g)", "rev-vdW-DF2": -7.85, "r²SCAN+rVV10": -8.64, "optB88-vdW": -8.24, "RPBE": -6.14, "range": "2.50 eV, 32% of their mean size (0.79 eV without RPBE)", "signs": "agree"}, "in_rev-vdW-DF2": {"bonded": "Hf to 4 Hf and 1 N; Cl to 1 Hf (×3)", "bonds_to_the_slab_Å": {"Hf1–N(s)": [2.18], "Hf1–Hf(s)": [3.07, 3.2, 3.2, 3.34], "Cl2–Hf(s)": [2.63], "Cl3–Hf(s)": [2.63], "Cl4–Hf(s)": [2.59]}, "own_bonds_Å": {"Hf1–Cl2": 2.51, "Hf1–Cl3": 2.51, "Hf1–Cl4": 2.59, "Hf1–N5": 2.34, "N5–H6": 1.02, "N5–H7": 1.03, "N5–H8": 1.02}, "bader_charge_e": -0.55, "bader_charges_e": {"Hf1": 1.64, "Cl2": -0.73, "Cl3": -0.73, "Cl4": -0.73, "N5": -1.12, "H6": 0.38, "H7": 0.36, "H8": 0.38}, "work_function_eV": {"clean": 2.87, "with_it": 2.64}, "d_band_centre_of_the_bonded_atoms_when_clean_eV": 1.44, "largest_move_of_a_slab_atom_Å": 0.14, "wavenumbers_cm-1": "57 59 72 74 78 107 109 136 137 179 189 193 226 260 263 324 461 570 1137 1560 1579 3216 3363 3431", "structure_Å": "Hf1 0.00 0.00 2.19; Cl2 -2.24 1.06 2.59; Cl3 2.19 -1.15 2.59; Cl4 -1.14 -2.29 2.56; N5 0.60 1.21 4.10; H6 1.33 0.80 4.70; H7 1.02 2.03 3.62; H8 -0.16 1.55 4.69; Hf(s) 1.98 -1.18 -0.03; Hf(s) -1.11 -2.23 -0.03; Hf(s) 0.96 1.91 -0.01; Hf(s) -2.13 0.87 -0.03; N(s) -0.09 -0.18 0.02"}, "run_times": ["a search for a fragment's poses with the learned potential PET-MAD (88 atoms): 668 s on 16 vCPUs (AMD EPYC).", "relaxations with a learned potential, and not DFT (88 atoms): 20 s on one shared H100.", "rev-vdW-DF2 relaxation of a slab, 5 runs (80 to 88 atoms): 41 to 1,486 s each on 16 vCPUs (AMD EPYC, Intel Xeon).", "rev-vdW-DF2 single point on a slab, with a search for lower electronic states, 3 runs (80 to 88 atoms): 50 to 836 s each on 16 vCPUs (AMD EPYC, Intel Xeon).", "r²SCAN+rVV10 single point on a slab, with a search for lower electronic states, 2 runs (80 to 88 atoms): 185 to 218 s each on 16 vCPUs (AMD EPYC).", "optB88-vdW single point on a slab, with a search for lower electronic states, 2 runs (80 to 88 atoms): 68 to 155 s each on 16 vCPUs (AMD EPYC, Intel Xeon).", "RPBE single point on a slab, with a search for lower electronic states, 2 runs (80 to 88 atoms): 60 to 70 s each on 16 vCPUs (AMD EPYC).", "rev-vdW-DF2 force constants of an adsorbate by finite differences in the DFT code, 2 runs (88 atoms): 490 to 572 s each on 16 vCPUs (AMD EPYC, Intel Xeon)."]}